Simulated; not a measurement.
{"formula": "CuF", "space_group": "F-43m", "property": "magnetic order and moments", "units": {"net spin moment": "μB per formula unit"}, "notes": ["A ground state's magnetic order is among collinear orders.", "A ground state's net spin moment is of the spins alone.", "A hybrid's magnetic order is among a few collinear orders from r²SCAN's search.", "The starting structure is a calculated one from the Materials Project, with 2 atoms in the primitive cell.", "This zinc-blende CuF rests on an early report, and its existence is doubted.", "Each ground state has the lowest of a few collinear magnetic orders, which needn't be the real crystal's.", "A method without structure_from relaxed the crystal itself. Its time sums all of its runs on this crystal, with any search of magnetic orders. A method with structure_from starts from that ground state, whose runs its time leaves out, and so does one with relaxed_again_from, which then relaxes the crystal by its own method. Runs on elements and free atoms, which many crystals share, are mostly left out too. Machines differ, so like runs' times can differ severalfold. K-points are counted before symmetry."], "notes_on_several_methods": [{"methods": ["PBE in VASP 6.6.1", "rVV10", "LAK", "MS2", "OFR2", "revTPSS", "r²SCAN in VASP 6.6.1", "r²SCAN in ABINIT 10.8.3", "r²SCAN+rVV10", "r²SCAN-L", "SCAN"], "note": "The ground state's runs didn't search the filling of the open d or f shell, so a state of lower energy, perhaps with a gap, may have been missed."}], "calculated": {"the local density approximation": [{"method": "LDA", "program": "our DFT code", "values": {"magnetic order": "none", "net spin moment": 0.0}, "vCPU_hours": 0.11, "longest_run": "Our DFT code, LDA relaxation (2 atoms, 20×20×20 k-mesh, 4 steps): 31 s on 4 vCPUs (Intel Xeon)"}], "GGAs": [{"method": "AM05", "program": "VASP 6.6.1", "values": {"magnetic order": "none", "net spin moment": 0.0}}, {"method": "BLYP", "program": "our DFT code", "values": {"magnetic order": "none", "net spin moment": 0.0}, "vCPU_hours": 0.3, "longest_run": "Our DFT code, BLYP relaxation (2 atoms, 15×15×15 k-mesh, spin-polarised, 8 steps): 2.4 min on 4 vCPUs (Intel Xeon)"}, {"method": "PBE", "program": "VASP 6.6.1", "qualified_as": {"magnetic order": "undecided"}, "values": {"magnetic order": "ferromagnetic", "net spin moment": 0.07}}, {"method": "PBE", "program": "our DFT code", "values": {"magnetic order": "none", "net spin moment": 0.0}, "vCPU_hours": 0.07, "longest_run": "Our DFT code, PBE relaxation (2 atoms, 15×15×15 k-mesh, spin-polarised, 7 steps): 22 s on 4 vCPUs (AMD EPYC)"}, {"method": "PBEsol", "program": "our DFT code", "values": {"magnetic order": "none", "net spin moment": 0.0}, "vCPU_hours": 0.071, "longest_run": "Our DFT code, PBEsol relaxation (2 atoms, 15×15×15 k-mesh, spin-polarised, 4 steps): 15 s on 4 vCPUs (AMD EPYC)"}, {"method": "PBEsol", "program": "VASP 6.6.1", "values": {"magnetic order": "none", "net spin moment": 0.0}}, {"method": "revPBE", "program": "our DFT code", "values": {"magnetic order": "none", "net spin moment": 0.0}, "vCPU_hours": 0.092, "longest_run": "Our DFT code, revPBE relaxation (2 atoms, 15×15×15 k-mesh, spin-polarised, 8 steps): 27 s on 4 vCPUs (AMD EPYC)"}, {"method": "RPBE", "program": "our DFT code", "values": {"magnetic order": "none", "net spin moment": 0.0}, "vCPU_hours": 0.17, "longest_run": "Our DFT code, RPBE relaxation (2 atoms, 15×15×15 k-mesh, spin-polarised, 8 steps): 1.7 min on 4 vCPUs (Intel Xeon)"}], "GGAs with dispersion forces": [{"method": "BEEF-vdW", "program": "VASP 6.6.1", "values": {"magnetic order": "none", "net spin moment": 0.0}}, {"method": "optB86b-vdW", "program": "VASP 6.6.1", "values": {"magnetic order": "none", "net spin moment": 0.0}}, {"method": "optB88-vdW", "program": "VASP 6.6.1", "values": {"magnetic order": "none", "net spin moment": 0.0}}, {"method": "PBE+D3", "program": "our DFT code", "values": {"magnetic order": "none", "net spin moment": 0.0}, "vCPU_hours": 0.17, "longest_run": "Our DFT code, PBE+D3 relaxation (2 atoms, 15×15×15 k-mesh, spin-polarised, 5 steps): 77 s on 4 vCPUs (Intel Xeon)"}, {"method": "rev-vdW-DF2", "program": "VASP 6.6.1", "values": {"magnetic order": "none", "net spin moment": 0.0}}, {"method": "revPBE+D3", "program": "our DFT code", "values": {"magnetic order": "none", "net spin moment": 0.0}, "vCPU_hours": 0.069, "longest_run": "Our DFT code, revPBE+D3 relaxation (2 atoms, 15×15×15 k-mesh, spin-polarised, 5 steps): 19 s on 4 vCPUs (AMD EPYC)"}, {"method": "rVV10", "program": "VASP 6.6.1", "qualified_as": {"magnetic order": "undecided"}, "values": {"magnetic order": "ferromagnetic", "net spin moment": 0.07}}, {"method": "vdW-DF-cx", "program": "VASP 6.6.1", "values": {"magnetic order": "none", "net spin moment": 0.0}}, {"method": "vdW-DF2", "program": "VASP 6.6.1", "values": {"magnetic order": "none", "net spin moment": 0.0}}, {"method": "vdW-DF3-opt2", "program": "VASP 6.6.1", "values": {"magnetic order": "none", "net spin moment": 0.0}}], "meta-GGAs": [{"method": "LAK", "program": "VASP 6.6.1", "qualified_as": {"magnetic order": "undecided"}, "values": {"magnetic order": "ferromagnetic", "net spin moment": 0.06}}, {"method": "MS2", "program": "VASP 6.6.1", "qualified_as": {"magnetic order": "undecided"}, "notes": ["In our tests on magnetic metals, MS2's runs in VASP on one structure settled in states up to 0.17 eV per atom apart."], "values": {"magnetic order": "ferromagnetic", "net spin moment": 0.09}}, {"method": "OFR2", "program": "VASP 6.6.1", "qualified_as": {"magnetic order": "with moments that are too faint to trust"}, "values": {"magnetic order": "ferromagnetic", "net spin moment": 0.07}}, {"method": "revTPSS", "program": "VASP 6.6.1", "qualified_as": {"magnetic order": "with moments that are too faint to trust"}, "values": {"magnetic order": "ferromagnetic", "net spin moment": 0.08}}, {"method": "r²SCAN", "program": "our DFT code", "values": {"magnetic order": "none", "net spin moment": 0.0}, "vCPU_hours": 0.16, "longest_run": "Our DFT code, r²SCAN relaxation (2 atoms, 15×15×15 k-mesh, spin-polarised, 4 steps): 89 s on 4 vCPUs (Intel Xeon)"}, {"method": "r²SCAN", "program": "VASP 6.6.1", "qualified_as": {"magnetic order": "undecided"}, "values": {"magnetic order": "ferromagnetic", "net spin moment": 0.06}}, {"method": "r²SCAN", "program": "ABINIT 10.8.3", "qualified_as": {"magnetic order": "undecided"}, "values": {"magnetic order": "ferromagnetic", "net spin moment": 0.06}}, {"method": "r²SCAN+D3", "program": "our DFT code", "values": {"magnetic order": "none", "net spin moment": 0.0}, "vCPU_hours": 0.17, "longest_run": "Our DFT code, r²SCAN+D3 relaxation (2 atoms, 15×15×15 k-mesh, spin-polarised, 4 steps): 77 s on 4 vCPUs (Intel Xeon)"}, {"method": "r²SCAN+D4", "program": "our DFT code", "values": {"magnetic order": "none", "net spin moment": 0.0}, "vCPU_hours": 0.19, "longest_run": "Our DFT code, r²SCAN+D4 relaxation (2 atoms, 15×15×15 k-mesh, spin-polarised, 4 steps): 94 s on 4 vCPUs (Intel Xeon)"}, {"method": "r²SCAN+rVV10", "program": "our DFT code", "qualified_as": {"magnetic order": "with moments that are too faint to trust"}, "values": {"magnetic order": "ferromagnetic", "net spin moment": 0.06}, "vCPU_hours": 0.27, "longest_run": "Our DFT code, r²SCAN+rVV10 relaxation (2 atoms, 15×15×15 k-mesh, spin-polarised, 4 steps): 33 s on 4 vCPUs (AMD EPYC)"}, {"method": "r²SCAN-L", "program": "VASP 6.6.1", "qualified_as": {"magnetic order": "undecided"}, "values": {"magnetic order": "ferromagnetic", "net spin moment": 0.07}}, {"method": "SCAN", "program": "VASP 6.6.1", "qualified_as": {"magnetic order": "undecided"}, "values": {"magnetic order": "ferromagnetic", "net spin moment": 0.07}}], "hybrid functionals": [{"method": "B3LYP", "program": "our DFT code", "values": {"magnetic order": "none", "net spin moment": 0.0}, "vCPU_hours": 1.3, "longest_run": "Our DFT code, B3LYP relaxation (2 atoms, 12×12×12 k-mesh, 5 steps): 1.9 min on 16 vCPUs (AMD EPYC)"}, {"method": "HSE06", "program": "our DFT code", "values": {"magnetic order": "none", "net spin moment": 0.0}, "vCPU_hours": 1.6, "longest_run": "Our DFT code, HSE06 relaxation (2 atoms, 12×12×12 k-mesh, 5 steps): 2.4 min on 16 vCPUs (Intel Xeon)"}, {"method": "HSE06+D3", "program": "our DFT code", "values": {"magnetic order": "none", "net spin moment": 0.0}, "vCPU_hours": 2.5, "longest_run": "Our DFT code, HSE06+D3 relaxation (2 atoms, 12×12×12 k-mesh, 6 steps): 4.2 min on 16 vCPUs (Intel Xeon)"}, {"method": "HSEsol", "program": "our DFT code", "values": {"magnetic order": "none", "net spin moment": 0.0}, "vCPU_hours": 0.92, "longest_run": "Our DFT code, r²SCAN relaxation (2 atoms, 15×15×15 k-mesh, spin-polarised, 4 steps): 89 s on 4 vCPUs (Intel Xeon)"}, {"method": "PBE0", "program": "our DFT code", "values": {"magnetic order": "none", "net spin moment": 0.0}, "vCPU_hours": 1.9, "longest_run": "Our DFT code, PBE0 relaxation (2 atoms, 12×12×12 k-mesh, 5 steps): 4.5 min on 16 vCPUs (Intel Xeon)"}, {"method": "r²SCAN0", "program": "our DFT code", "values": {"magnetic order": "none", "net spin moment": 0.0}, "vCPU_hours": 1.6, "longest_run": "Our DFT code, r²SCAN0 relaxation (2 atoms, 12×12×12 k-mesh, 4 steps): 3.1 min on 16 vCPUs (Intel Xeon)"}, {"method": "r²SCANh", "program": "our DFT code", "values": {"magnetic order": "none", "net spin moment": 0.0}, "vCPU_hours": 1.1, "longest_run": "Our DFT code, r²SCAN relaxation (2 atoms, 15×15×15 k-mesh, spin-polarised, 4 steps): 89 s on 4 vCPUs (Intel Xeon)"}]}}